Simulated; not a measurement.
{"formula": "Zr3N4", "space_group": "Fd-3m", "property": "large polarons", "method": {"name": "r²SCAN, by Fröhlich's model and Feynman's solution of it, from the band masses, the Born charges and the vibrations at Γ", "program": "dft", "known_error": "In our tests on six simple semiconductors and halides, the electrons' coupling lay within 20% of the value that follows from measurements in five (listed by Devreese, arXiv:cond-mat/0004497) and was half of it in CuCl (whose measured phonon we took from memory), and holes, edges of d or f bands and compounds of Pb, Bi or Po weren't tested."}, "notes": ["Masses are in electron masses, at the polar phonons' energy from each band edge, and α is the Fröhlich coupling. The model leaves out short-range forces, which can trap a carrier whatever its α."], "caution": "Some of these results are doubtful; see the notes after them.", "values": {"electron_frohlich_coupling": 0.816, "electron_polaron_binding_meV": 61, "electron_polaron_mass_m_e": 0.4, "hole_frohlich_coupling": 1.2, "hole_polaron_binding_meV": 90, "hole_polaron_mass_m_e": 0.89, "mean_longitudinal_polar_phonon_meV": 74}, "structure": {"origin_choice": 2, "cell": {"a": 9.138}, "sites": [["Zr", "8a", 0.125, 0.125, 0.125], ["Zr", "16d", 0.5, 0.5, 0.5], ["N", "32e", 0.2579, 0.2579, 0.2579]], "relaxed_in": "r²SCAN", "starting_structure": "a calculated one from the Materials Project"}, "ground_state": {"method": "r²SCAN", "program": "dft", "energy_above_hull_meV_per_atom": 43, "magnetic_order": "none"}, "notes_on_the_results": {"notes": ["ε∞ is 8.93 and ε₀ is 88.2, and 1/ε∞ − 1/ε₀, as a mean over directions, is 0.101. The longitudinal polar modes that screen most lie between 46 and 88 meV.", "Electrons, at Γ: the conductivity mass is 0.34, and α uses ⟨√m⟩² = 0.35, over 2 bands. Summed over the polar modes, α is 0.82, and with a mean phonon of 74 meV the length √(ħ/2mω) is 12.2 Å. The polaron is bound by 60.8 meV, and its mass is 0.40. By direction and band, the masses run from about 0.19 to 0.73 or more, so one mass stands for them only roughly.", "Holes, at X: the conductivity mass is 0.70, and α uses ⟨√m⟩² = 0.75, over 2 bands. Summed over the polar modes, α is 1.20, and with a mean phonon of 74 meV the length √(ħ/2mω) is 8.3 Å. The polaron is bound by 90.0 meV, and its mass is 0.89. By direction and band, the masses run from about 0.35 to 1.5 or more, so one mass stands for them only roughly.", "With so narrow a calculated gap, ε∞ and a light band's mass can be far off, and the polarons' values with them.", "The remaining notes are on the crystal's structure and ground state.", "The crystal lies 43 meV per atom above another structure of this formula, one from the Materials Project in space group Pnma.", "At its size, the gap in r²SCAN is typically 20 to 40% too narrow, by our tests, and can be under half the real one."]}, "run_times": {"this_property": ["r²SCAN DFPT Γ-point phonons, permittivity and Born charges with their ground state (14 atoms, 5×5×5 k-mesh, further k-points of its own for the field's response): 32 s on 16 vCPUs (AMD EPYC).", "r²SCAN single point with band energies, 2 runs (14 atoms, 5×5×5 k-mesh): 13 s (bands at 56 k-points) and 14 s (bands at 49 k-points) on 4 vCPUs (AMD EPYC).", "Together these used 10 vCPU-minutes."]}}